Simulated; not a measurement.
{"formula": "Cs2HgSe2", "space_group": "Pbam", "property": "the band gap in LAK, TASK, mTASK or HLE17, semilocal stand-ins for a hybrid", "method": {"name": "a meta-GGA made for gaps, starting from the crystal as relaxed in r²SCAN+rVV10", "program": "VASP 6.6.1", "settings": {"functional": "mTASK"}, "run_in": "mTASK", "in_general": "Each meta-GGA is self-consistent on the ground state's structure and magnetic order, without spin–orbit coupling. Against measured gaps, our mean signed errors for s–p semiconductors and for insulators over 4.5 eV were: TASK +0.1 and −0.5 eV, mTASK +0.4 and +0.5, LAK −0.2 and −2.4, HLE17 −0.3 and −1.7, and r²SCAN −0.6 and −2.5. All were low for oxides with empty d shells, and TASK averaged −0.7 in oxides and fluorides. VASP gives the levels, and our own scripts find the band edges. Any check in GPAW calls Libxc through a wrapper of our own for LAK and HLE17, and makes some of its PAW files afresh."}, "structure": {"cell": {"a": 8.221, "b": 10.265, "c": 4.734}, "sites": [["Cs", "4g", 0.1057, 0.3314, 0], ["Hg", "2b", 0, 0, 0.5], ["Se", "4h", 0.2282, 0.5933, 0.5]], "relaxed_in": "r²SCAN+rVV10", "starting_structure": "a measured one from the Crystallography Open Database"}, "values": {"band_gap_in_mTASK_in_eV": 3.59, "excess_of_the_least_direct_gap_over_the_band_gap_in_mTASK_in_eV": 0.03}, "notes_on_the_results": {"notes": ["Band gap in mTASK, by VASP, on the structure that r²SCAN+rVV10 gave: 3.59 eV, indirect, from a point near k = (0.4, 0, 0) to Γ. The least direct gap is 3.62 eV, at Γ. Here k is in the reciprocal axes of the conventional cell.", "Band gap in r²SCAN+rVV10 itself, by our DFT code in the ground state: 2.26 eV, indirect, from a point near k = (0.35, 0, 0) to Γ."]}, "run_times": {"this_calculation": ["VASP, mTASK ground state and band-edge search (10 atoms, 45 k-points): 3.0 min on 16 vCPUs (Intel Xeon)."]}}